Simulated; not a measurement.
{"formula": "Pt2Al3", "space_group": "P-3m1", "property": "lattice thermal conductivity", "of": {"temperature_K": 300}, "method": {"name": "the phonons' Boltzmann equation with three-phonon, four-phonon and isotope scattering but none by electrons, and wave-like tunnelling between branches, on forces from r²SCAN", "program": "The DFT code, phono3py 4.13 and FourPhonon 1.3, with our own scripts for the force constants", "known_error": "In our test on six metals, against the lattice's part in published calculations that have the electrons' scattering, three came within 15% and three were about 2 to 4 times too high, and four carbides and nitrides that we checked for their high values were 4 to 9 times too high."}, "notes": ["The conductivity is a mean over directions, for the perfect lattice as it is at 0 K, whether or not that survives to this temperature.", "The force constants were fitted to the forces in 114 randomly displaced supercells, without the long-range forces of Born charges, which need a gap.", "In r²SCAN the crystal has no gap, or one of under 0.1 eV. Heat that electrons carry, which is most of a good metal's, is left out, and so is their scattering of phonons. In our test, InAs, InSb and black phosphorus, whose calculated gaps are under 0.1 eV, came within 13% of their measured conductivities. Cu, TiC and θ-TaN came within 15% of the lattice's part in published calculations that have that scattering, but W was 4 times as high. Al was about 2 to 3.5 times as high as published even without it.", "The strongest bonds set the cubic forces' share, which says little of a loosely held atom.", "The carriers' medians are weighted by the heat that each mode carries, and that of the free path needn't be the product of the other two. These medians follow whichever modes still carry the heat, so more scattering can raise them.", "Branches are counted from the lowest at each wavevector.", "The phonons' mesh has 2,475 wavevectors, and a listed mode's share of the heat is that of all its equivalent wavevectors together. The modes nearest Γ also stand for the longer waves that the mesh misses, so their shares, and those of the lowest frequencies, depend on the mesh.", "Tunnelling between branches is in the conductivity, and is left out of the shares of the heat and of the medians. Tunnelling isn't calculated again for any figure in grains, with one isotope or without four-phonon scattering.", "The grains' walls are taken to scatter every phonon.", "The heat capacity and the diffusivity too are the vibrations' alone.", "The supercells' electrons are smeared by 0.2 eV, which weakens any anomaly that comes from the Fermi surface.", "Wavevectors q are in the reciprocal axes of the conventional cell.", "The values leave out spin–orbit coupling."], "caution": "The crystal's structure or ground state is in some doubt; see the notes after the results.", "structure": {"cell": {"a": 4.208, "c": 5.196}, "sites": [["Pt", "2d", "1/3", "2/3", 0.1661], ["Al", "1a", 0, 0, 0], ["Al", "2d", "1/3", "2/3", 0.647]], "relaxed_in": "r²SCAN", "starting_structure": "a calculated one from the Materials Project"}, "values": {"conductivity_W_per_m_K": 9.3, "conductivity_by_axis_W_per_m_K": {"a": 9.0, "b": 9.0, "c": 10}, "isotopically_pure_conductivity_W_per_m_K": 9.4, "conductivity_in_100_nm_grains_W_per_m_K": 5.0, "lattice_thermal_diffusivity_mm2_per_s": 4.0, "isochoric_heat_capacity_MJ_per_m3_K": 2.35, "heat_carriers": {"median_free_path_nm": 77, "median_speed_km_per_s": 2.7, "median_lifetime_ps": 23, "percent_of_heat_capacity_that_carries_half_the_heat": 0.78}, "frequency_below_which_heat_is_carried_cm-1": {"50%": 59, "90%": 110}, "percent_of_heat_by_frequency_cm-1": {"0 to 20": 13, "20 to 40": 20, "40 to 60": 19, "60 to 80": 20, "80 to 100": 15, "100 to 120": 5, "120 to 140": 3, "over 140": 4}, "percent_of_heat_by_branch": {"1": 28, "2": 31, "3": 30, "4": 2, "5": 4, "6": 2, "7 to 15": 4}, "modes_that_carry_the_most_heat": [{"branch": 2, "at": "q = (1/15, 0, 0)", "equivalent_wavevectors": 6, "frequency_cm-1": 18, "speed_km_per_s": 2.9, "lifetime_ps": 270, "percent_of_heat": 5.9}, {"branch": 3, "at": "q = (1/15, 0, 0)", "equivalent_wavevectors": 6, "frequency_cm-1": 31, "speed_km_per_s": 5.0, "lifetime_ps": 67, "percent_of_heat": 4.1}, {"branch": 1, "at": "q = (1/15, 0, 0)", "equivalent_wavevectors": 6, "frequency_cm-1": 17, "speed_km_per_s": 2.7, "lifetime_ps": 140, "percent_of_heat": 2.6}, {"branch": 3, "at": "q = (1/15, 0, 1/11)", "equivalent_wavevectors": 6, "frequency_cm-1": 43, "speed_km_per_s": 4.8, "lifetime_ps": 52, "percent_of_heat": 2.6}, {"branch": 2, "at": "q = (0, 0, 1/11)", "equivalent_wavevectors": 2, "frequency_cm-1": 17, "speed_km_per_s": 2.9, "lifetime_ps": 320, "percent_of_heat": 2.5}, {"branch": 1, "at": "q = (0, 0, 1/11)", "equivalent_wavevectors": 2, "frequency_cm-1": 17, "speed_km_per_s": 2.9, "lifetime_ps": 320, "percent_of_heat": 2.5}, {"branch": 3, "at": "q = (0, 1/15, 1/11)", "equivalent_wavevectors": 6, "frequency_cm-1": 44, "speed_km_per_s": 5.0, "lifetime_ps": 46, "percent_of_heat": 2.4}, {"branch": 3, "at": "q = (0, 0, 1/11)", "equivalent_wavevectors": 2, "frequency_cm-1": 32, "speed_km_per_s": 5.3, "lifetime_ps": 96, "percent_of_heat": 2.3}], "heat_capacity_weighted_anharmonic_linewidth_percent_of_frequency": 1.3, "cubic_forces_at_classical_thermal_displacements_percent_of_harmonic": 18, "four_phonon_percent_of_heat_carrying_phonons_scattering": 5, "tunnelling_percent_of_conductivity": 1}, "ground_state": {"method": "r²SCAN", "program": "dft", "energy_above_hull_meV_per_atom": 0, "magnetic_order": "none"}, "notes_on_the_results": {"notes": ["The conductivity would be 6% higher without four-phonon scattering, and 2% lower in the relaxation-time approximation.", "Our own correction for the longest sound waves, which phono3py's mesh samples poorly, gives 13% of the conductivity.", "A separate calculation of its harmonic spectrum, by frozen waves, found no imaginary mode at its own wavevectors.", "The remaining notes are on the crystal's structure and ground state.", "Learned potentials relaxed some other structures of this formula and put them higher, and DFT didn't calculate them, so one may still be lower."]}, "run_times": {"this_property": ["Drawing of randomly displaced supercells: 1 s on 4 vCPUs (Intel Xeon).", "r²SCAN single point, 116 runs: from 5 s (20 atoms, 48 k-points) to 48 s (30 atoms, 80 k-points) on 16 vCPUs, summing to 23 min.", "r²SCAN single point, 2 runs (20 atoms, 45 k-points): 26 to 27 s each on 4 vCPUs (Intel Xeon).", "phono3py and FourPhonon, phonon Boltzmann transport with three-phonon scattering and randomly sampled four-phonon processes, after a fit of force constants to given forces (5 atoms, 2,475 three-phonon q-points): 2.6 min on 16 vCPUs (Intel Xeon).", "Together these used 6.9 vCPU-hours."]}}